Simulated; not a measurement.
{"property": "XPS core-level shifts at a defect", "host": "zinc-blende CdTe", "formula": "CdTe", "space_group": "F-43m", "defect": "Cd on a site of Te", "symbol": "Cd_Te(0)", "charge": 0, "series": ["Core-level shifts of the host's atoms around native defects in zinc-blende CdTe"], "method": "Every value is calculated by DFT, and not measured, in the plane-wave PAW program VASP 6.6.1. The cell has 216 sites, on a lattice from r²SCAN in our DFT code, with one mean-value k-point, a cutoff of 320 eV and the PAW files Cd and Te_GW. The start is the lowest state of this charge in an earlier search of many sites, shapes and spins, in r²SCAN and HSE06. Its relaxation is in the meta-GGA r²SCAN, as a closed shell. That state's bonds, charges and core levels are used to choose at most three atoms, within 5.5 Å of the defect. On that structure, r²SCAN, the screened hybrid HSE06 and the GGA PBEsol give each one's binding energy as the difference of two total energies (ΔSCF), without and with a whole core hole. Its electron leaves the cell, the valence electrons relax, and the atoms and the other core electrons are held. The hole has no spin, and there is no spin–orbit coupling. Such an energy holds a constant of the PAW file, so only its shift is given, from a reference in the same supercell. Our own code aligns each cell with the perfect one by its far atoms' core levels, and takes out the potential of a charged defect's images, as Kumagai and Oba's point charges (Phys. Rev. B 89, 195205) in the crystal's calculated static permittivity. Bader charges are from critic2, with the smooth valence density summed in the whole density's basins, so they can differ from all-electron ones. The warm-ups start from neutral atoms' density, which in a charged cell draws a harmless warning from VASP's mixer (BRMIX).", "definitions": "A positive shift is to a higher binding energy. It's that between two peaks of one sample, with one Fermi level, in the limit of few defects. A defect that moves the Fermi level also moves all the peaks together, which isn't counted. A charged defect's own potential is counted, with no screening by free carriers or by a nearby defect of the other sign. The initial-state part is from the Kohn–Sham core level in the ground state, and the screening part is the rest, which is negative where the electrons screen the hole better than at the reference. The final state is the one that an SCF with a closed shell reached, and there are no satellites, widths or intensities. Few atoms lie beside a dilute defect, so a shift doesn't show that its peak could be seen. A small v is a vacancy.", "lab_check": "This method missed its lab check, whose mark was a mean miss of 25%. On 36 shifts of a host's atom with one or two known bonds changed, r²SCAN's mean miss was 0.63 eV, or 56% of the measured shifts' mean size (59% in HSE06 and 52% in PBEsol). Of the 34 that were measured at 0.3 eV or more, it gave 33 the right sign and 1 almost no shift, but it gave the smaller shift of Si–H in silicon the wrong sign. All are lines of O, C, Si, Ge or As, so no metal's line was checked, and none was measured at a lone defect in a bulk crystal. They are of the same bond at a surface, at an interface or in a film, where its strain, screening and charge differ. Our shift was too large in 13 of the 14 where our defect was charged (mostly O–H), and too small in 15 of the 22 where it was neutral. On 6 shifts between two forms of a guest, mostly in heavily doped or implanted samples, r²SCAN's mean miss was 2.55 eV (89%), with every sign right. Most of that miss is from two shifts in SiO₂ between forms of opposite charge, which it made about 2.5 times too large.", "known_error": "In our tests in r²SCAN, a cell about twice as large moved 35 shifts at 16 charged defects by a mean 0.02 eV (1.5% of their mean size) and at most 0.08, and 12 shifts at 6 neutral ones by a mean 0.04 eV (6%) and at most 0.15, at a deep defect in silicon. A cutoff of 600 eV with harder PAW files for the light elements moved 20 shifts by a mean 0.01 eV (0.7%). Like atoms' core levels in the perfect cells differ by up to 0.04 eV, and mostly by under 0.01, so a shift of under 0.1 eV means little. Searching 47 defects again, with three times the random moves, found a state that was over 0.1 eV lower at 5 of their 154 stable charges (3%), all in oxides.", "lines": [{"line": "Cd 3d", "atom": "Cd1", "which": "part of the defect itself, on no site of Cd's own or sharing one", "neighbours_in_r²SCAN": "4 Cd at 2.83 to 2.90 Å", "Bader_charge_in_r²SCAN_e": 0.06, "against": "the line of Cd in the perfect crystal", "shift_eV": {"r²SCAN": 0.16, "HSE06": 0.21, "PBEsol": 0.1}, "agreement_between_methods": "The three methods don't settle the sign, as at least one is within 0.1 eV of zero. They span 0.11 eV, or 70% of their mean size.", "parts_in_r²SCAN_eV": {"initial_state": 0.29, "screening": -0.13}, "alignment_and_images_included_in_r²SCAN_eV": -0.03, "reference_sites_in_r²SCAN": [{"neighbours": "4 Te at 2.84 Å", "Bader_charge_e": 0.6}]}, {"line": "Te 3d", "atom": "Te3", "which": "the Te whose bonds the defect changes most, or one of several such, which is on or near a site of its own, 2.4 Å from the nearest part of the defect", "neighbours_in_r²SCAN": "4 Cd at 2.81 to 3.56 Å", "Bader_charge_in_r²SCAN_e": -0.6, "against": "the line of Te in the perfect crystal", "shift_eV": {"r²SCAN": -0.2, "HSE06": -0.21, "PBEsol": -0.19}, "agreement_between_methods": "The three methods agree on the sign. They span 0.02 eV, or 10% of their mean size.", "parts_in_r²SCAN_eV": {"initial_state": -0.15, "screening": -0.05}, "alignment_and_images_included_in_r²SCAN_eV": -0.03, "reference_sites_in_r²SCAN": [{"neighbours": "4 Cd at 2.84 Å", "Bader_charge_e": -0.6}]}], "structure_in_r²SCAN": {"shape": "One Cd lies 0.35 Å from a 4-fold site of Te, with 4 Cd at 2.83 to 2.90 Å. One Cd lies between the sites, with 3 Te at 2.83 to 3.56 Å and 2 Cd at 2.86 to 2.96 Å. A 4-fold site of Cd is empty, 3.08 Å from the Cd and 1.17 Å from the Cd. Those two atoms are 2.86 Å apart.", "largest_force_eV_per_Å": 0.02, "triplet_above_the_closed_shell_at_this_structure_and_k_point_eV": 0.84, "nearest_and_most_shifted_atoms": {"columns": "atom, x, y and z (Å from the defect's middle), Bader charge (e), and initial-state shift (eV; Cd 3d and Te 3d) from its own site in the perfect crystal, or for one of the defect's own atoms from its reference", "rows": ["Cd1 0.865 -0.866 -1.507 +0.06 +0.29", "Cd2 -0.066 0.067 1.029 +0.38 +0.10", "Te3 -2.145 2.145 -0.975 -0.60 -0.15", "Cd4 -0.770 -2.423 -3.215 +0.47 +0.17", "Cd5 2.422 0.770 -3.216 +0.47 +0.17", "Te6 0.902 2.451 2.213 -0.60 -0.06", "Te7 -2.451 -0.901 2.212 -0.60 -0.06", "Cd8 2.025 -2.025 0.883 +0.40 +0.07", "Cd9 -0.882 -2.568 3.888 +0.58 -0.05", "Cd10 2.569 0.881 3.889 +0.58 -0.05", "Te11 3.826 -3.826 -0.981 -0.61 +0.05", "Cd12 -3.908 3.909 0.396 +0.60 -0.04", "Te13 -2.278 -3.971 -1.256 -0.60 +0.12", "Te14 3.970 2.279 -1.256 -0.60 +0.12", "Cd15 -3.978 0.886 -2.694 +0.59 -0.06", "Cd16 -0.888 3.979 -2.693 +0.59 -0.06"]}, "primitive_cell_Å": ["3.2787 -3.2787 0.0000", "-3.2787 0.0000 -3.2787", "3.2787 3.2787 0.0000"], "supercell_matrix": [[-3, -6, -3], [-3, 0, 3], [-3, 0, -3]], "nearest_image_Å": 19.7}, "run_times": ["r²SCAN relaxation in VASP, with core levels and a triplet's single point (216 atoms): 4,888 s on 16 vCPUs (Intel Xeon).", "r²SCAN relaxation of the perfect cell in VASP, with core levels (216 atoms): 1,719 s on 16 vCPUs (AMD EPYC).", "r²SCAN single point in VASP, and its Bader charges in critic2, 2 runs (216 atoms): 1,129 to 2,111 s each on 16 vCPUs (AMD EPYC, Intel Xeon).", "r²SCAN single points without a core hole and with each, in VASP, from a semilocal warm-up, 3 runs (216 atoms): 1,744 to 4,147 s each on 16 vCPUs (AMD EPYC, Intel Xeon).", "HSE06 single point without a core hole, in VASP, from a semilocal warm-up, 2 runs (216 atoms): 5,432 to 5,447 s each on 16 vCPUs (AMD EPYC, Intel Xeon).", "HSE06 single point with a core hole, in VASP, from a semilocal warm-up, 4 runs (216 atoms): 4,794 to 8,583 s each on 16 vCPUs (AMD EPYC).", "PBEsol single points without a core hole and with each, in VASP, from a semilocal warm-up, 3 runs (216 atoms): 1,318 to 2,241 s each on 16 vCPUs (AMD EPYC, Intel Xeon).", "PBEsol single point without a core hole, in VASP, from a semilocal warm-up (216 atoms): 646 s on 16 vCPUs (Intel Xeon)."]}